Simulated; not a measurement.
{"series": "Crystals in P6_3/mmc with 2+2 As and 4 X in the primitive cell: Hall coefficients", "what_changes": "the element X, and at times its site or the structure's type", "about": "These values are gathered from the members' own records, and the series may have further members that aren't given here. A pair of members is compared in the methods that have both. The methods disagree on it if two put it in opposite orders, each by more than any stated margin, and it's otherwise too close to tell if one is within that margin. Signs are counted likewise. A percentage is null where the mean size is within the margin. Agreement between methods doesn't show that they're right.", "quantities": [{"quantity": "the mean weak-field Hall coefficient at 295 K, for equal mean free paths, in 1e-10 m³/C", "methods_and_checks": ["Plane-wave PAW DFT, on perfect crystals at zero pressure, some of which may really be disordered, or stable only at another pressure or temperature. The main method is r²SCAN. Every method takes the main one's 0 K lattice. The transport is semiclassical, and the scattering isn't calculated: all states are assumed to have equal paths. The mean is a third of the Hall tensor's trace, and is negative for electrons. Our Hall coefficients missed their lab check, which was fixed beforehand for equal paths. In 15 nonmagnetic compounds at room temperature, two of them silicides and none an aluminide, the main method's differed from the measured ones by a median 59%, with one sign wrong, and 5 of 14 elements' signs were wrong too. For equal times the compounds' differed by 57%, with no sign wrong. With the phonons' own scattering they differed by 39%, with no sign wrong, in the 14 that gave a value. Most of the measurements are of films or were read off figures, and three doubtful ones were left out. Other studies of three of our worst misses, which we looked for only afterwards, differ from those used by up to tenfold and lie nearer to ours, so these figures may overstate our errors up to twofold."], "members": [{"member": "TiAs (P6_3/mmc)", "note": "In HSE06 the program warned of a possible lower state, with a gap or unpaired spins, though true metals can get that warning too. None was searched for. In r²SCAN its bands' parts of the mean Hall coefficient for equal paths nearly cancel, so unequal scattering could change even its sign.", "r²SCAN": -2.08, "PBEsol": -2.35, "LAK": -1.89, "HSE06": -2.74, "r²SCAN with spin–orbit coupling": -2.27}, {"member": "ZrAs (P6_3/mmc)", "r²SCAN": -9.73, "PBEsol": -9.22, "LAK": -9.79, "HSE06": -11.6, "r²SCAN with spin–orbit coupling": -10.9}, {"member": "HfAs (P6_3/mmc)", "r²SCAN": -10.8, "PBEsol": -11.6, "LAK": -11.5, "HSE06": -13.3, "r²SCAN with spin–orbit coupling": -15.5}], "agreement": {"margin": 0.05, "all methods": {"on_each_member's_sign": {"agree": 3, "disagree": 0}, "on_each_pair's_order": {"agree": 3, "disagree": 0}}, "PBEsol against r²SCAN": {"on_each_member's_sign": {"agree": 3, "disagree": 0}, "on_each_pair's_order": {"agree": 3, "disagree": 0}, "mean_difference": -0.187, "mean_absolute_difference_as_percent_of_the_mean_size": 7.0, "mean_absolute_difference_in_changes_between_members_as_percent_of_their_mean_size": 15.0}, "LAK against r²SCAN": {"on_each_member's_sign": {"agree": 3, "disagree": 0}, "on_each_pair's_order": {"agree": 3, "disagree": 0}, "mean_difference": -0.19, "mean_absolute_difference_as_percent_of_the_mean_size": 4.2, "mean_absolute_difference_in_changes_between_members_as_percent_of_their_mean_size": 10.2}, "HSE06 against r²SCAN": {"on_each_member's_sign": {"agree": 3, "disagree": 0}, "on_each_pair's_order": {"agree": 3, "disagree": 0}, "mean_difference": -1.68, "mean_absolute_difference_as_percent_of_the_mean_size": 22.2, "mean_absolute_difference_in_changes_between_members_as_percent_of_their_mean_size": 21.1}, "r²SCAN with spin–orbit coupling against r²SCAN": {"on_each_member's_sign": {"agree": 3, "disagree": 0}, "on_each_pair's_order": {"agree": 3, "disagree": 0}, "mean_difference": -2.02, "mean_absolute_difference_as_percent_of_the_mean_size": 26.8, "mean_absolute_difference_in_changes_between_members_as_percent_of_their_mean_size": 51.7}}}, {"quantity": "the mean weak-field Hall coefficient at 295 K, for equal relaxation times, in 1e-10 m³/C", "methods_and_checks": ["Plane-wave PAW DFT, on perfect crystals at zero pressure, some of which may really be disordered, or stable only at another pressure or temperature. The main method is r²SCAN. Every method takes the main one's 0 K lattice. The transport is semiclassical, and the scattering isn't calculated: all states are assumed to have equal times. The mean is a third of the Hall tensor's trace, and is negative for electrons. Our Hall coefficients missed their lab check, which was fixed beforehand for equal paths. In 15 nonmagnetic compounds at room temperature, two of them silicides and none an aluminide, the main method's differed from the measured ones by a median 59%, with one sign wrong, and 5 of 14 elements' signs were wrong too. For equal times the compounds' differed by 57%, with no sign wrong. With the phonons' own scattering they differed by 39%, with no sign wrong, in the 14 that gave a value. Most of the measurements are of films or were read off figures, and three doubtful ones were left out. Other studies of three of our worst misses, which we looked for only afterwards, differ from those used by up to tenfold and lie nearer to ours, so these figures may overstate our errors up to twofold."], "members": [{"member": "TiAs (P6_3/mmc)", "note": "In HSE06 the program warned of a possible lower state, with a gap or unpaired spins, though true metals can get that warning too. None was searched for. In r²SCAN its bands' parts of the mean Hall coefficient for equal paths nearly cancel, so unequal scattering could change even its sign.", "r²SCAN": -1.28, "PBEsol": -1.74, "LAK": -0.807, "HSE06": -1.12, "r²SCAN with spin–orbit coupling": -1.31}, {"member": "ZrAs (P6_3/mmc)", "r²SCAN": -13.8, "PBEsol": -13.5, "LAK": -13.4, "HSE06": -16.1, "r²SCAN with spin–orbit coupling": -13.4}, {"member": "HfAs (P6_3/mmc)", "r²SCAN": -15.6, "PBEsol": -17.4, "LAK": -15.5, "HSE06": -17.8, "r²SCAN with spin–orbit coupling": -13.9}], "agreement": {"margin": 0.05, "all methods": {"on_each_member's_sign": {"agree": 3, "disagree": 0}, "on_each_pair's_order": {"agree": 3, "disagree": 0}}, "PBEsol against r²SCAN": {"on_each_member's_sign": {"agree": 3, "disagree": 0}, "on_each_pair's_order": {"agree": 3, "disagree": 0}, "mean_difference": -0.653, "mean_absolute_difference_as_percent_of_the_mean_size": 8.3, "mean_absolute_difference_in_changes_between_members_as_percent_of_their_mean_size": 14.7}, "LAK against r²SCAN": {"on_each_member's_sign": {"agree": 3, "disagree": 0}, "on_each_pair's_order": {"agree": 3, "disagree": 0}, "mean_difference": 0.324, "mean_absolute_difference_as_percent_of_the_mean_size": 3.2, "mean_absolute_difference_in_changes_between_members_as_percent_of_their_mean_size": 2.6}, "HSE06 against r²SCAN": {"on_each_member's_sign": {"agree": 3, "disagree": 0}, "on_each_pair's_order": {"agree": 3, "disagree": 0}, "mean_difference": -1.45, "mean_absolute_difference_as_percent_of_the_mean_size": 15.2, "mean_absolute_difference_in_changes_between_members_as_percent_of_their_mean_size": 17.2}, "r²SCAN with spin–orbit coupling against r²SCAN": {"on_each_member's_sign": {"agree": 3, "disagree": 0}, "on_each_pair's_order": {"agree": 3, "disagree": 0}, "mean_difference": 0.69, "mean_absolute_difference_as_percent_of_the_mean_size": 6.9, "mean_absolute_difference_in_changes_between_members_as_percent_of_their_mean_size": 12.1}}}, {"quantity": "the transverse magnetoresistance at 295 K, in 10 T and for a path of 10 nm, in %", "methods_and_checks": ["Plane-wave PAW DFT, on perfect crystals at zero pressure, some of which may really be disordered, or stable only at another pressure or temperature. The main method is r²SCAN. Every method takes the main one's 0 K lattice. The transport is semiclassical, and the scattering isn't calculated: all states are assumed to have equal paths. It's a mean over three axes at right angles, and has no lab check."], "members": [{"member": "TiAs (P6_3/mmc)", "note": "In HSE06 the program warned of a possible lower state, with a gap or unpaired spins, though true metals can get that warning too. None was searched for.", "r²SCAN": 2.7, "PBEsol": 3.0, "LAK": 2.7, "HSE06": 3.0, "r²SCAN with spin–orbit coupling": 2.8}, {"member": "ZrAs (P6_3/mmc)", "r²SCAN": 4.0, "PBEsol": 4.1, "LAK": 4.0, "HSE06": 4.4, "r²SCAN with spin–orbit coupling": 3.9}, {"member": "HfAs (P6_3/mmc)", "r²SCAN": 4.6, "PBEsol": 4.7, "LAK": 4.7, "HSE06": 4.9, "r²SCAN with spin–orbit coupling": 3.6}], "agreement": {"margin": 0.01, "all methods": {"on_each_member's_sign": {"agree": 3, "disagree": 0}, "on_each_pair's_order": {"agree": 2, "disagree": 1}}, "PBEsol against r²SCAN": {"on_each_member's_sign": {"agree": 3, "disagree": 0}, "on_each_pair's_order": {"agree": 3, "disagree": 0}, "mean_difference": 0.167, "mean_absolute_difference_as_percent_of_the_mean_size": 4.4, "mean_absolute_difference_in_changes_between_members_as_percent_of_their_mean_size": 10.5}, "LAK against r²SCAN": {"on_each_member's_sign": {"agree": 3, "disagree": 0}, "on_each_pair's_order": {"agree": 3, "disagree": 0}, "mean_difference": 0.0333, "mean_absolute_difference_as_percent_of_the_mean_size": 0.9, "mean_absolute_difference_in_changes_between_members_as_percent_of_their_mean_size": 5.3}, "HSE06 against r²SCAN": {"on_each_member's_sign": {"agree": 3, "disagree": 0}, "on_each_pair's_order": {"agree": 3, "disagree": 0}, "mean_difference": 0.333, "mean_absolute_difference_as_percent_of_the_mean_size": 8.8, "mean_absolute_difference_in_changes_between_members_as_percent_of_their_mean_size": 5.3}, "r²SCAN with spin–orbit coupling against r²SCAN": {"on_each_member's_sign": {"agree": 3, "disagree": 0}, "on_each_pair's_order": {"agree": 2, "disagree": 1}, "mean_difference": -0.333, "mean_absolute_difference_as_percent_of_the_mean_size": 10.6, "mean_absolute_difference_in_changes_between_members_as_percent_of_their_mean_size": 57.9}}}]}